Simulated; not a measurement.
{"formula": "KNa2AuO2", "space_group": "Pnnm", "property": "band gap", "method": {"name": "HSE06, without phonons or spin–orbit coupling, but for the values that name the coupling", "program": "dft", "known_error": "In our tests on 150 semiconductors to which it gave 1 to 4 eV, HSE06 missed the measured gap by 0.3 eV on average, and was up to about 1 eV too narrow in ionic ones."}, "notes": ["HSE06's band edges were sought on its k-mesh, at points where the ground state's bands lie at or near their edges, and where its own levels pointed to a narrower gap. So a place that symmetry doesn't fix is usually taken from those bands, and is only rough.", "The change that spin–orbit coupling makes to the gap is from HSE06 made self-consistent with it.", "In our tests on 16 gaps under 4 eV, HSE06 with the coupling was 0.2 eV narrower than measured on average, and it can be 1 eV narrower in an ionic crystal.", "Coordinates of k are in the reciprocal axes of the conventional cell."], "structure": {"cell": {"a": 5.476, "b": 10.006, "c": 3.914}, "sites": [["K", "2a", 0, 0, 0], ["Na", "4g", 0.4104, 0.2304, 0], ["Au", "2c", 0, 0.5, 0], ["O", "4g", 0.249, 0.6477, 0]], "relaxed_in": "r²SCAN", "starting_structure": "a measured one from the Crystallography Open Database"}, "values": {"band_gap_eV": 3.57, "gap_type": "indirect", "valence_top_at": "zone-boundary point k = (0.5, 0.5, 0)", "conduction_bottom_at": "near k = (0.2, 0, 0)", "least_direct_gap_eV": 3.61, "least_direct_gap_at": "near k = (0.2, 0, 0)", "band_gap_with_spin_orbit_eV": 3.46, "least_direct_gap_with_spin_orbit_eV": 3.49}, "ground_state": {"method": "r²SCAN", "program": "dft", "energy_above_hull_meV_per_atom": 0, "band_gap_eV": 2.57, "band_gap_with_spin_orbit_eV": 2.46, "magnetic_order": "none"}, "run_times": {"this_property": ["HSE06 single point with band energies, 2 runs (12 atoms): 13 s (30 k-points, bands at 2 k-points) and 22 s (64 k-points, bands at 4 k-points) on 16 vCPUs (AMD EPYC).", "HSE06+SOC single point with band energies (12 atoms, 30 k-points, bands at 2 k-points): 73 s on 16 vCPUs (AMD EPYC).", "Together these used 29 vCPU-minutes."]}}